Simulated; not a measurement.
{"formula": "LaPd4Pt", "space_group": "Cmmm", "property": "relaxed structure and formation energy", "method": {"name": "r²SCAN", "program": "dft", "known_error": "On alloys and other crystals with few anions or none in our tests, it missed measured formation enthalpies by 0.05 eV per atom and volumes by 1.5% on average. Its competing phases and elements may have used any of our builds. Put on one zero, their energies agreed within 0.13 meV per atom in nine of ten, but about one magnetic run in fifty ended in another state."}, "notes": ["A learned potential took the relaxation's first steps, and DFT finished it. No distortion of lower symmetry was looked for, except any that an order of spins or orbitals brings, so the crystal may be unstable against one.", "The values with spin–orbit coupling rest on a further run, with no atom moved. All the others leave it out.", "The hull is built from a list of measured and predicted phases of these elements, in the same method. Most of those were relaxed by a learned potential and then loosely by DFT, which in a few left the potential's cell as it was.", "In our tests the cohesive energies of 22 transition metals missed by 0.4 eV per atom on average, and a compound carries its elements' errors in proportion.", "The states at the Fermi level are averaged over about 0.1 eV.", "A label such as Pd1 counts that element's sites, in the structure's order.", "The formation energy is relative to double hcp La, fcc Pd (ferromagnetic in r²SCAN, unlike the real metal; the moments lower that metal by about 10 meV per Pd atom) and fcc Pt.", "Our list of phases has no other structure of this formula, so none was compared."], "values": {"formation_energy_eV_per_atom": -0.656, "energy_above_hull_meV_per_atom": 0, "cohesive_energy_eV_per_atom": 4.99, "band_gap_eV": 0.0, "states_at_fermi_level_per_eV_per_atom": 0.77, "unenhanced_sommerfeld_coefficient_mJ_per_K2_per_mol_of_atoms": 1.82, "density_g_per_cm3": 11.4, "volume_Å3_per_atom": 18.45, "magnetic_order": "none", "formation_energy_with_spin_orbit_eV_per_atom": -0.651, "band_gap_with_spin_orbit_eV": 0.0, "states_at_fermi_level_with_spin_orbit_per_eV_per_atom": 0.76, "dimensions_of_bonding": 3, "is_polar": false, "nearest_neighbours_Å": {"Pd–Pt": 2.68, "La–Pd": 3.08}, "neighbours": {"La": "14 Pd (4 at 3.08, 2 at 3.12 and 8 at 3.48 Å) and 4 Pt at 3.48 Å", "Pd1": "2 Pt at 2.68 Å, 6 Pd (2 at 2.68 and 4 at 2.72 Å) and 4 La at 3.48 Å [icosahedron]", "Pd2": "2 Pt at 2.70 Å, 7 Pd (4 at 2.72, 1 at 3.04 and 2 at 3.12 Å) and 3 La (2 at 3.08 and 1 at 3.12 Å)", "Pt": "8 Pd (4 at 2.68 and 4 at 2.70 Å) and 4 La at 3.48 Å [icosahedron]"}, "lowest_mixture_of_other_formulas": [{"formula": "LaPd5", "space_group": "P6/mmm", "share_of_atoms": 0.6, "formation_energy_eV_per_atom": -0.594, "structure_is_from": "the Materials Project"}, {"formula": "La2Pd5Pt5", "space_group": "Pmmm", "share_of_atoms": 0.4, "formation_energy_eV_per_atom": -0.746, "structure_is_from": "Alexandria"}], "energy_above_that_mixture_meV_per_atom": -2}, "structure": {"cell": {"a": 5.354, "b": 9.273, "c": 4.459}, "sites": [["La", "2a", 0, 0, 0], ["Pd", "4f", 0.25, 0.25, 0.5], ["Pd", "4i", 0, 0.3361, 0], ["Pt", "2c", 0.5, 0, 0.5]], "relaxed_in": "r²SCAN", "before_relaxation": {"source": "a guess, made by putting other elements into another crystal's structure, and relaxing or resizing it with learned potentials", "space_group": "Cmmm", "cell": {"a": 5.328, "b": 9.318, "c": 4.473}, "sites": [["La", "2a", 0, 0, 0], ["Pd", "4f", 0.25, 0.25, 0.5], ["Pd", "4i", 0, 0.3357, 0], ["Pt", "2c", 0.5, 0, 0.5]]}}, "notes_on_the_results": {"notes": ["The relaxed crystal is itself among the listed phases, one built by analogy with a form of LaNi₄Pt.", "No lower state came from starting with parallel or opposed spins."]}, "run_times": {"relaxation_and_ground_state": ["The learned potential PET-MAD, first guess at the structure, which DFT may not use (6 atoms): 8 s on 4 vCPUs (AMD EPYC).", "r²SCAN single point, 11 runs: from 6 s (6 atoms, 360 k-points, light settings) to 25 s (12 atoms, 144 k-points, spin-polarised, light settings) on 4 vCPUs, summing to 2.1 min.", "r²SCAN single point (12 atoms, 168 k-points, spin-polarised, light settings): 12 s on 16 vCPUs (Intel Xeon).", "r²SCAN relaxation (6 atoms, 336 k-points, 6 steps): 13 s on 4 vCPUs (Intel Xeon).", "r²SCAN single point with band energies (6 atoms, 420 k-points, bands at 335 k-points): 6 s on 16 vCPUs (AMD EPYC).", "r²SCAN single point with density of states (6 atoms, 216 k-points, 1,728-point k-mesh for the density of states): 14 s on 4 vCPUs (Intel Xeon).", "r²SCAN+SOC single point with density of states (6 atoms, 216 k-points, 1,728-point k-mesh for the density of states): 28 s on 16 vCPUs (Intel Xeon).", "Together these used 23 vCPU-minutes."]}}